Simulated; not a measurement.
{"formula": "VS2", "space_group": "P6_3mc", "property": "optical response and colour of a metal", "method": {"name": "r²SCAN+rVV10", "program": "dft", "known_error": "In our tests on 21 metals, its reflectance near 633 nm missed the measured one by 4 percentage points in the median, but by 19 to 28 in copper, TiN and AuAl₂, and in an earlier test by 38 in VN."}, "notes": ["The spectrum is that of independent particles, without local fields or spin–orbit coupling. The free electrons' damping isn't calculated, but taken as 0.1 eV. The transitions between bands are smeared by 0.1 eV, and their lifetimes, which would smooth peaks and dips, are left out.", "A reflectance is a flat surface's at normal incidence, and the colour is that of its mirror reflection in daylight. They and ε are means over polarisations. The film is free-standing and has that mean ε, and the sunlight is AM1.5G. The sphere is far smaller than the wavelength, and a value for a range is a mean over photon energy. The dip is the lowest clear local minimum from 390 to 750 nm, and its place is only rough.", "These are the figures of the magnetic order that is given, and can change much with that order. The plasma energy and colour can be far off if the moments are false. Local fields would change ε most for light polarised perpendicular to its layers.", "The remaining notes are on the crystal's structure and ground state.", "r²SCAN+rVV10 can give a metal moments that are too large, or that the real one lacks, and can choose the wrong order."], "caution": "Some of these results are doubtful; see the notes after them.", "structure": {"cell": {"a": 3.253, "c": 11.69}, "sites": [["V", "2b", "1/3", "2/3", 0], ["S", "2a", 0, 0, 0.122], ["S", "2b", "1/3", "2/3", 0.3783]], "relaxed_in": "r²SCAN+rVV10", "starting_structure": "a calculated one from the Alexandria database"}, "values": {"unscreened_plasma_energy_of_free_electrons_eV": null, "polarisation_of_plasmon_and_onset": "none, as they are those of the mean ε", "lowest_plasmon_eV": null, "interband_onset_eV": null, "reflectance_percent": {"450 nm": 31, "550 nm": 44, "633 nm": 44, "650 nm": 43}, "permittivity_at_633_nm": {"ε1": 6.3, "ε2": 16}, "dip_in_reflectance": {"wavelength_nm": 420, "reflectance_percent": 27}, "interband_ε2": {"0.5 eV": 29, "0.75 eV": 24, "1 eV": 28, "1.25 eV": 20, "1.5 eV": 10, "2 eV": 16, "3 eV": 5.4, "5 eV": 10}, "colour_CIELAB": {"L*": 72, "a*": -3, "b*": 15, "C*": 15}, "sunlight_absorbed_by_an_opaque_piece_percent": 57, "daylight_through_a_10_nm_film_percent": 38, "width_of_hyperbolic_range_eV": 0.0, "absorption_of_a_small_sphere_in_water_um2_per_um3": {"400 to 700 nm": 16, "700 to 1350 nm": 5.3}, "mean_interband_ε2_from_800_to_2500_nm": 22}, "ground_state": {"method": "r²SCAN+rVV10", "program": "dft", "energy_above_hull_meV_per_atom": 30, "magnetic_order": "ferromagnetic", "kind_of_order_is_decided_in_this_method": false}, "notes_on_the_results": {"notes": ["In this method it is a semimetal, whose few free carriers depend on how the Fermi level is smeared. Their plasma energy comes out about 0.3 eV (0.4 across c and 0.1 along c), which is too rough to count as a value, and the plasmon gets none either.", "Up to 8 eV, the mean ε₂ of the transitions between bands has local peaks of 28 at 1.0 eV, 16 at 2.0 eV and 13 at 4.0 eV. It is already over 1 at 0.3 eV, the lowest energy that is looked at, so no onset is given.", "At 633 nm, by axis, ε is 4.5 + 21i across c and 10 + 4.1i along c. Depending on the polarisation, it reflects 52% across c and 29% along c, a contrast of 22 points by the unrounded values.", "Between 0.5 and 5 eV, a small sphere of it in water absorbs with its most prominent peak at 2.65 eV, where its cross-section for each volume is 24 μm² per μm³ and ε is 0.07 + 7.3i for the polarisation that absorbs most. By 5 eV that cross-section has risen further, to 51. The sphere's plasmon needs ε₁ near −3.5 and a small ε₂.", "From 6.55 eV to 7.61 eV, ε₁ is negative for one polarisation and positive for another, and that is the widest of several such stretches. But to count as hyperbolic it has to be larger in size than ε₂ in both, and no such range is 0.05 eV wide. Within that stretch it comes nearest at 7.48 eV, where ε is −0.45 + 1.6i across c and 0.87 + 3.1i along c.", "The remaining notes are on the crystal's structure and ground state.", "The crystal's relaxation began in space group Cmc2_1 with 6 atoms in the primitive cell, and ended within 0.03 Å of the higher symmetry of space group P6_3mc.", "Another structure of this formula, one from the Materials Project in space group P6_3/mmc, lies 16 meV per atom below the crystal.", "The magnetic order is undecided, since the lowest states are too close to rank with confidence.", "The V ions lie on a symmetry axis and, by a rough count from the net moment, may have their d level partly filled, and no run started from a Jahn–Teller distortion that alternates from ion to ion. So r²SCAN+rVV10 could have missed a gap that needs such a distortion, or an order of the orbitals or charges.", "The ground state's bands, in r²SCAN+rVV10, touch or overlap only slightly, and that functional can close a real gap."]}, "run_times": {"this_property": ["r²SCAN+rVV10 single point with independent-particle optics (6 atoms, 1,024 k-points, 42 empty bands, k·p interpolation between the k-points, spin-polarised): 45 min on 4 vCPUs (AMD EPYC)."]}}